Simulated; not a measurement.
{"formula": "Zn2MnF6", "space_group": "R3", "property": "relaxed structure and formation energy", "method": {"name": "r²SCAN+U (U = 1.7 eV on Mn)", "program": "dft", "known_error": "On oxides and halides with a U in our tests, it missed measured formation enthalpies by 0.03 eV per atom and volumes by 1% on average. Its competing phases and elements may have used one too. Put on one zero, their energies agreed within 0.13 meV per atom in nine of ten, but about one magnetic run in fifty ended in another state."}, "notes": ["A learned potential took the relaxation's first steps, and DFT finished it. No distortion of lower symmetry was looked for, except any that an order of spins or orbitals brings, so the crystal may be unstable against one.", "The hull is built from a list of measured and predicted phases of these elements, in the same method. Most of those were relaxed by a learned potential and then loosely by DFT, which in a few left the potential's cell as it was.", "The energies of the metals with a U, and of O₂, F₂ and Cl₂, each have a shift that is fitted to measured formation enthalpies.", "In our tests on fluorides of Cr and Co, the method favoured the metal's higher valence by about 0.2 eV per metal atom, which bears on the energy above the hull.", "A label such as Zn1 counts that element's sites, in the structure's order.", "The formation energy is relative to hcp Zn, Mn's fitted energy and F₂'s fitted energy.", "Our list of phases has no other structure of this formula, so none was compared.", "In our tests on five chlorides and bromides, the gap in r²SCAN with a U was up to 1.5 eV too narrow. We have tested no fluoride, whose gap may be several eV too narrow.", "r²SCAN+U can choose the wrong magnetic order, or give one to a crystal that really has none."], "caution": "Some of these results are doubtful; see the notes after them.", "structure": {"cell": {"a": 5.349, "c": 14.078}, "sites": [["Zn", "3a", 0, 0, 0], ["Zn", "3a", 0, 0, 0.2011], ["Mn", "3a", 0, 0, 0.5043], ["F", "9b", 0.0091, 0.3403, 0.5936], ["F", "9b", 0.0344, 0.6314, 0.7667]], "relaxed_in": "r²SCAN+U (U = 1.7 eV on Mn)", "before_relaxation": {"source": "a calculated one from the Alexandria database", "space_group": "R3", "cell": {"a": 5.442, "c": 14.391}, "sites": [["Zn", "3a", 0, 0, 0], ["Zn", "3a", 0, 0, 0.2002], ["Mn", "3a", 0, 0, 0.5051], ["F", "9b", 0.0103, 0.3402, 0.5926], ["F", "9b", 0.0323, 0.6251, 0.7665]]}}, "values": {"formation_energy_eV_per_atom": -2.652, "energy_above_hull_meV_per_atom": 69, "band_gap_eV": 2.82, "gap_is_direct": true, "least_direct_gap_eV": 2.82, "density_g_per_cm3": 4.28, "volume_Å3_per_atom": 12.92, "magnetic_order": "ferromagnetic", "kind_of_order_is_decided_in_this_method": false, "net_moment_μB_per_formula_unit": 5.0, "dimensions_of_bonding": 3, "is_polar": true, "nearest_neighbours_Å": {"Zn–F": 2.0, "Mn–F": 2.07}, "neighbours": {"Zn1": "6 F (3 at 2.02 and 3 at 2.07 Å) [ZnF₆ octahedron, angles 79 to 96°]", "Zn2": "6 F (3 at 2.00 and 3 at 2.08 Å) [ZnF₆ octahedron, angles 78 to 104°]", "Mn": "6 F (3 at 2.07 and 3 at 2.19 Å) [MnF₆ octahedron, angles 80 to 99°]", "F1": "2 Zn at 2.00 and 2.02 Å and 1 Mn at 2.19 Å", "F2": "2 Zn at 2.07 and 2.08 Å and 1 Mn at 2.07 Å"}, "shortest_distances_of_other_pairs_Å": {"Zn–Zn": 2.83, "Zn–Mn": 3.12}, "lowest_mixture_of_other_formulas": [{"formula": "ZnF2", "space_group": "P4_2/mnm", "share_of_atoms": 0.667, "formation_energy_eV_per_atom": -2.605, "structure_is_from": "the Materials Project"}, {"formula": "MnF2", "space_group": "P4_2/mnm", "share_of_atoms": 0.333, "formation_energy_eV_per_atom": -2.953, "structure_is_from": "the Materials Project"}], "energy_above_that_mixture_meV_per_atom": 69}, "notes_on_the_results": {"notes": ["Another state ties with parallel spins, which are shown by convention.", "The lowest orders that were compared lie within 1 meV per magnetic atom of each other, so in this method the crystal would order only below about 10 K, if at all, unless other pairs of spins couple more strongly.", "Through its 6 F, Zn1 shares a face with 1 Zn, and corners with 3 Zn (Zn–F–Zn 128°) and 6 Mn. Through its 6 F, Zn2 shares a face with 1 Zn, edges with 3 Mn, and corners with 3 Zn (Zn–F–Zn 128°). Through its 6 F, Mn shares edges with 3 Zn, and corners with 6 Zn.", "The magnetic order is undecided, since the lowest states are too close to rank with confidence.", "The gap depends on the order: in r²SCAN+U and on the same k-points, another state, with opposed spins and no net moment, has a gap that is 0.17 eV wider.", "Occupations of the d shells' natural orbitals, out of 1 for each spin, with U = 1.7 eV on Mn: Mn, majority 1.00 × 3, 0.99 × 2 and minority 0.07 × 2, 0.02 × 3.", "The band gap is direct, at Γ. Both edges of the gap belong to the majority spin."]}, "run_times": {"relaxation_and_ground_state": ["The learned potential PET-OMat, first guess at the structure, which DFT may not use (9 atoms): 9 s on 4 vCPUs (AMD EPYC).", "r²SCAN+U single point, 7 runs (spin-polarised): from 8 s (9 atoms, 108 k-points, light settings) to 21 s (9 atoms, 400 k-points) on 4 vCPUs (AMD EPYC), summing to 84 s.", "r²SCAN+U single point, 3 runs (18 atoms, spin-polarised): from 8 s (54 k-points, light settings) to 32 s (200 k-points) on 16 vCPUs (AMD EPYC), summing to 51 s.", "r²SCAN+U relaxation (9 atoms, 98 k-points, spin-polarised, 6 steps): 11 s on 16 vCPUs (AMD EPYC).", "r²SCAN+U single point with band energies, 2 runs (9 atoms, 400 k-points, spin-polarised): 13 s (bands at 18 k-points) and 17 s (bands at 91 k-points) on 16 vCPUs (AMD EPYC).", "Together these used 31 vCPU-minutes."]}}